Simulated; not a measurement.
{"formula": "V2Rh9Cu", "space_group": "P4/mmm", "property": "electric field gradients and quadrupole couplings", "method": {"name": "r²SCAN", "program": "dft", "known_error": "In our tests on 74 crystals, 83 quadrupole couplings of various elements lay typically 10% from the measured ones, and within 25% four times in five, though small ones can be far off."}, "notes": ["The gradients are for atoms at rest. Vzz is the tensor's principal value of largest size. A coupling is the size of eQVzz/h, for the isotope's tabulated quadrupole moment Q (Stone, IAEA, INDC(NDS)-0833, 2021). A site's number counts its element's sites in the structure's order."], "caution": "Some of these results are doubtful; see the notes after them.", "structure": {"cell": {"a": 3.772, "c": 11.3}, "sites": [["V", "2g", 0, 0, 0.3273], ["Rh", "1c", 0.5, 0.5, 0], ["Rh", "2e", 0, 0.5, 0.5], ["Rh", "2h", 0.5, 0.5, 0.3352], ["Rh", "4i", 0, 0.5, 0.1706], ["Cu", "1a", 0, 0, 0]], "relaxed_in": "r²SCAN", "starting_structure": "a calculated one from the Alexandria database"}, "values": {"sites": {"V": {"Vzz_1e21_V_per_m2": 0.15, "asymmetry": 0.0, "isotope": "51V", "quadrupole_coupling_size_MHz": 0.187, "highest_NQR_line_MHz": 0.04}, "Rh1": {"Vzz_1e21_V_per_m2": 1.22, "asymmetry": 0.0}, "Rh2": {"Vzz_1e21_V_per_m2": -2.98, "asymmetry": 0.29}, "Rh3": {"Vzz_1e21_V_per_m2": -3.44, "asymmetry": 0.0}, "Rh4": {"Vzz_1e21_V_per_m2": 1.71, "asymmetry": 0.85}, "Cu": {"Vzz_1e21_V_per_m2": 1.27, "asymmetry": 0.0, "Vzz_axis": "along c", "isotope": "63Cu", "quadrupole_coupling_size_MHz": 6.76, "highest_NQR_line_MHz": 3.38}}}, "ground_state": {"method": "r²SCAN", "program": "dft", "energy_above_hull_meV_per_atom": 14, "magnetic_order": "none"}, "notes_on_the_results": {"notes": ["By Löwdin's projections, Cu's d orbitals hold 9.68 electrons, and dxy + dx²−y² − (dxz + dyz)/2 − dz² is 0.00, with z along the axis of Vzz. These counts move charge from anions to cations, so they compare only between sites with like neighbours, and to about 0.03 electron. A positive imbalance makes Vzz more positive, but uneven p orbitals, which aren't counted, often outweigh it.", "At V, Rh1, Rh2, Rh3 and Rh4, a coarser mesh of k-points may change the gradient by up to a quarter, or by 0.04 × 10²¹ V/m² where it is small.", "Where the asymmetry is near 1, Vzz's sign and axis say little."]}, "run_times": {"this_property": ["r²SCAN single point with electric field gradients (12 atoms, 1,152 k-points): 22 s on 16 vCPUs (Intel Xeon).", "r²SCAN single point with electric field gradients (12 atoms, 588 k-points): 40 s on 4 vCPUs (AMD EPYC).", "r²SCAN single point (12 atoms, 588 k-points): 53 s on 4 vCPUs (Intel Xeon).", "Together these used 12 vCPU-minutes."]}}